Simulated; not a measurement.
{"formula": "Dy3GaS6", "space_group": "Cmc2_1", "property": "surface energy and band edges", "of": {"face": "(0 1 0)", "termination": "2 S, with S at 0.14 Å beneath it as cut"}, "method": {"name": "r²SCAN on a slab, with HSE06 for the band edges that are marked so", "program": "our DFT code", "known_error": "In our tests on ten faces, ionisation energies were on average 0.4 eV off in HSE06 and 0.8 in r²SCAN, and up to 1.1 and 1.7 too low (MgO), and seven faces' affinities 0.3 and 0.4 eV off on average, and up to 0.9 and 1.2; the surface energy is untested."}, "notes": ["The band edges are the crystal's own, and leave out the face's states in the gap.", "The cut breaks 17.5 Dy–S (2.71 to 2.95 Å) bonds per nm², for the two new faces together.", "The band edges leave out the 4f levels of Dy, which may really lie in the gap and set the ionisation energy or the affinity.", "The slab is bare and stoichiometric. A learned potential (PET-OMat) chose its cut and starting positions, from which r²SCAN relaxed it, with its middle held. A reconstruction may have been missed.", "The remaining notes are on the crystal's structure and ground state.", "Dy is calculated as trivalent, with its 4f electrons held in the core, so their moment and levels are left out. Its PAW file is pslibrary's, regenerated with an added f projector that was set by agreement with VASP.", "The gap in r²SCAN is usually too narrow, but the 4f levels that are left out, above all Pr's and Tb's, can really lie inside a wide gap, and make the real one narrower still."], "values": {"surface_energy_J_per_m2": 0.97, "ionisation_energy_eV": 7.16, "electron_affinity_eV": 4.7, "ionisation_energy_hse06_eV": 7.57, "electron_affinity_hse06_eV": 4.53, "gap_at_face_eV": 1.34, "filled_surface_states_above_valence_top_eV": 1.12, "tensile_surface_stress_averaged_over_directions_N_per_m": -0.8, "outer_atoms_move_out_from_slab_middle_A": {"S": 0.22}}, "structure": {"cell": {"a": 10.668, "b": 13.246, "c": 6.44}, "sites": [["Dy", "4a", 0, 0.0981, 0], ["Dy", "8b", 0.1847, 0.4005, 0.0896], ["Ga", "4a", 0, 0.2992, 0.626], ["S", "4a", 0, 0.2825, 0.2764], ["S", "4a", 0, 0.4593, 0.7704], ["S", "8b", 0.1626, 0.0303, 0.2937], ["S", "8b", 0.1653, 0.2331, 0.8041]], "relaxed_in": "r²SCAN", "starting_structure": "a calculated one from the Materials Project", "slab": {"atoms": 60, "thickness_A": 19.9, "surface_cell": {"a": 6.44, "b": 10.67, "gamma": 90.0}}}, "ground_state": {"method": "r²SCAN", "program": "our DFT code", "energy_above_hull_meV_per_atom": 0, "magnetic_order_without_4f_moments": "none"}, "run_times": {"this_property": ["The learned potential PET-OMat, first guess at the structure, which DFT may not use (20 atoms): 9 s on 4 vCPUs (AMD EPYC).", "The learned potential PET-OMat, screening and relaxations of candidate slabs, 4 runs (at most 128 atoms): from 52 s (1 face) to 7.1 min (13 faces) on 16 vCPUs, summing to 13 min.", "Our DFT code, r²SCAN relaxation in a fixed cell, 6 runs (6 k-points, cell with vacuum): from 19 s (40 atoms, 5 steps) to 47 s (60 atoms, 7 steps) on 16 vCPUs (AMD EPYC), summing to 3.0 min.", "Our DFT code, r²SCAN single point, 12 runs: from 19 s (40 atoms, 12 k-points, cell with vacuum) to 7.3 min (200 atoms, 4 k-points, cell with vacuum) on 16 vCPUs (AMD EPYC), summing to 24 min.", "Our DFT code, r²SCAN single point, 8 runs: from 23 s (20 atoms, 24 k-points) to 59 s (40 atoms, 8 k-points, cell with vacuum) on 4 vCPUs (AMD EPYC), summing to 5.0 min.", "Our DFT code, r²SCAN single point (200 atoms, 16 k-points, cell with vacuum): 17 min on 32 vCPUs (Intel Xeon).", "Our DFT code, r²SCAN single point with band energies, 3 runs (60 atoms, cell with vacuum): from 68 s to 95 s (both of those: 12 k-points, bands at 16 k-points) on 16 vCPUs (AMD EPYC), summing to 4.0 min.", "Our DFT code, r²SCAN single point with band energies, 2 runs (20 atoms, bands at 1 k-point): 18 s (16 k-points) and 26 s (36 k-points) on 4 vCPUs (AMD EPYC).", "Our DFT code, HSE06 single point with band energies (20 atoms, 36 k-points, bands at 3 k-points): 5.3 min on 16 vCPUs (AMD EPYC).", "Our DFT code, HSE06 single point, 3 runs (40 atoms, 4 k-points, cell with vacuum): 11 to 15 min each on 16 vCPUs (AMD EPYC), summing to 38 min.", "Together these used 33 vCPU-hours.", "These runs were for 6 cuts of its faces together."]}}